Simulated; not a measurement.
{"formula": "SrCu3S3", "space_group": "R-3", "property": "orbital make-up of the electronic states", "method": {"name": "r²SCAN, with Löwdin's projections of the states", "program": "our DFT code", "known_error": "In our tests on 61 crystals, our DFT code and VASP agreed within 0.05 eV on a centre and 1 point on a share nine times in ten, but another choice of orbitals often changes a share by 10 to 60% of itself, and typically moves a centre by 0.1 eV, or by 0.3 for an early metal's d and 0.7 for a metal's p."}, "notes": ["Our DFT code projects the states on free atoms' orbitals, made orthogonal by Löwdin's method, and our own script averages over energy, so counts and shares are approximate.", "A shell's centre is the mean energy of the middle 80% of its filled states, over all its element's atoms, and its marks are the means around their 10% and 90% points. Its count includes its share of the bonds, so a formally empty shell has one too.", "Energies are from the Fermi level, and states are counted down to −12 eV, or −17 for S 3p. A shell may have gaps between its marks, so its centre is a mean and needn't be a level. Weight in a distant band can pull a mark far out, and the centre too.", "Densities of states are of both spins, and are converged to about 5%, except beside narrow peaks and in dips. Those at the Fermi level are averaged over about 0.1 eV, so beside a steep edge they take in its tail.", "The rest of the states lies in shells that aren't named, such as most elements' outer s, or in no orbital, as between the atoms. Most metals' empty p shells aren't projected on, so their neighbours' counts and shares take in part of that weight.", "The empty d shell of Sr is projected on for the shares, and not for the counts.", "The d shell of Sr is wide enough to take in part of the neighbours' states, so its weight at the Fermi level can be too high."], "structure": {"cell": {"a": 6.661, "c": 20.923}, "sites": [["Sr", "6c", 0, 0, 0.1666], ["Cu", "18f", 0.0001, 0.3327, 0.9575], ["S", "18f", 0.0006, 0.3326, 0.4065]], "relaxed_in": "r²SCAN", "starting_structure": "a calculated one from the Alexandria database"}, "values": {"filled_shells": {"Cu 3d": {"electrons_per_atom": 9.7, "centre_eV": -2.18, "lower_mark_eV": -4.1, "upper_mark_eV": -0.8}, "S 3p": {"electrons_per_atom": 5.1, "centre_eV": -3.66, "lower_mark_eV": -5.5, "upper_mark_eV": -0.5}}, "states_at_the_fermi_level_per_eV_per_atom": 0.59, "mean_states_per_eV_per_atom_in_ranges_from_the_fermi_level": {"−1.5 to 0 eV": 1.0, "−0.3 to 0 eV": 0.93, "0 to 0.3 eV": 0.39, "0 to 1.5 eV": 0.096}, "shares_at_the_fermi_level_percent": {"Cu 3d": 47, "S 3p": 47, "Sr 4d": 3, "the rest": 4}, "states_at_the_fermi_level_per_eV_per_atom_of_its_element": {"Sr 4d": 0.11, "Cu 3d": 0.65, "S 3p": 0.64}}, "ground_state": {"method": "r²SCAN", "program": "our DFT code", "energy_above_hull_meV_per_atom": 39, "magnetic_order": "none"}, "notes_on_the_results": {"notes": ["Within 1.5 eV of the Fermi level the density of states, per eV and atom and averaged over about 0.1 eV, is highest (1.41) at −1.45 eV. It stays above half of that from −2.73 to −1.18 eV, which reaches beyond those 1.5 eV. Within 1.5 eV of the Fermi level it is lowest (0.000) at +1.40 eV."]}, "run_times": {"this_property": ["Our DFT code, r²SCAN single point with density of states, 2 runs (14 atoms, 7×7×7 k-mesh, 12×12×12 k-mesh for the density of states): 42 to 49 s each on 16 vCPUs (AMD EPYC).", "Of these, the runs added for the analysis of the shells (methods run: r²SCAN) used 11 vCPU-minutes.", "Of these, the runs added for the analysis of the Fermi level (methods run: r²SCAN) used 13 vCPU-minutes.", "A calculation may also rest on runs that weren't added for it."]}}